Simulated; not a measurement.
{"formula": "RbNpTaO6", "space_group": "Imma", "property": "magnetic ground state among collinear orders", "method": {"name": "r²SCAN+U (U = 1 eV on Np)", "program": "dft", "known_error": "Our tests don't give its error for the magnetic order of a compound of Np or Pu, and it can choose the wrong order, or give one to a crystal that really has none."}, "notes": ["The moments are spins alone, and a site's is that within a sphere whose radius is about 0.4 of its atom's shortest bond.", "A label such as O3 counts that element's sites, in the structure's order.", "The values with spin–orbit coupling rest on a further run, with no atom moved and the spins started along c. All the others leave it out. A small change in an actinide's spin doesn't show that the coupling matters little.", "The moments on neptunium are the spins alone, without the orbital moment, which opposes the spin and is usually as large or larger. The real moments on neptunium, and their order, may be quite different, or they may vanish.", "With spin–orbit coupling a gap in r²SCAN+U is usually too narrow, so it needn't be nearer the real one than the gap without."], "caution": "Some of these results are doubtful; see the notes after them.", "values": {"magnetic_order": "antiferromagnetic", "kind_of_order_is_decided_in_this_method": true, "net_moment_μB_per_formula_unit": 0.0, "site_moments_μB": {"Np": [1.05, -1.05], "O3": [0.04, -0.04]}, "with_spin_orbit": {"sizes_of_spin_moments_μB": {"Np": 0.97}}, "without_it_on_the_same_k_points": {"sizes_of_spin_moments_μB": {"Np": 1.05}}, "list_of_orders": [{"order": "the ground state's order (spins opposed in all of the Np–Np pairs at 3.88 Å, none at 6.49 Å and none at 7.42 Å)", "energy_meV_per_magnetic_atom": -6.7}, {"order": "spins opposed in all of the Np–Np pairs at 3.88 Å, half at 6.49 Å and all at 7.42 Å", "energy_meV_per_magnetic_atom": -6.0}, {"order": "spins opposed in all of the Np–Np pairs at 3.88 Å, all at 6.49 Å and none at 7.42 Å", "energy_meV_per_magnetic_atom": -5.4}, {"order": "spins opposed in half of the Np–Np pairs at 3.88 Å, half at 6.49 Å and all at 7.42 Å", "energy_meV_per_magnetic_atom": -3.3}, {"order": "parallel spins", "energy_meV_per_magnetic_atom": 0}]}, "structure": {"cell": {"a": 7.415, "b": 7.769, "c": 10.663}, "sites": [["Rb", "4e", 0, 0.25, 0.6067], ["Np", "4a", 0, 0, 0], ["Ta", "4c", 0.25, 0.25, 0.25], ["O", "4e", 0, 0.25, 0.3067], ["O", "4e", 0, 0.25, 0.9253], ["O", "16j", 0.1961, 0.0669, 0.1248]], "relaxed_in": "r²SCAN+U (U = 1 eV on Np)", "starting_structure": "a calculated one from the Alexandria database"}, "ground_state": {"method": "r²SCAN+U", "program": "dft", "energy_above_hull_meV_per_atom": 30}, "notes_on_the_results": {"notes": ["By their coarse meshes of k-points, the list's energies can be several meV off.", "Spins are opposed in all of the Np–Np pairs at 3.88 Å. The spins form alternating (010) layers, 3.9 Å apart.", "This is the lowest state found from nine collinear starts. The list's distances and energies, per Np, are from rougher runs with fewer k-points, on the structure relaxed from parallel spins. With the full k-points, and relaxed only where that promised a gain, this state lies 6.7 meV per Np below parallel spins. Relaxing this order promised next to no gain, so its structure is the one to which the parallel start relaxed. The list leaves out further states, from −3.2 up.", "The electrons with a U may settle in several states, and this is the lowest that a search found in this cell.", "The ground state's band edges weren't searched for again with spin–orbit coupling, so its gap with that may be too wide."]}}